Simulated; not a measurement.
{"formula": "Tc2O7", "space_group": "Pbca", "property": "Bader charges", "method": {"name": "r²SCAN+rVV10, with Bader's analysis of the density", "program": "our DFT code", "known_error": "In our tests on over 100 crystals, our DFT code's and VASP's mean charges of an element differed by 0.01 e in the median, and by about 0.3 e at most, in perchlorates, where our DFT code's match a calculation with all the electrons."}, "notes": ["Sites are numbered by element in the order of the structure's list, and are given only where an element's atoms differ by 0.05 e or more.", "A Bader charge is not an oxidation state: in a salt it's usually smaller, and in an alloy it also counts how the atoms share the space.", "Our own script averages the atoms' charges, and gives any maximum of the density on a bond between two like atoms of a non-metal or metalloid to those atoms.", "The remaining notes are on the crystal's structure and ground state.", "In a crystal of molecules, the gap in r²SCAN+rVV10 was typically 35 to 45% narrower than by G₀W₀ in our tests."], "values": {"mean_charges_e": {"Tc": 2.64, "O": -0.75}, "charges_of_unlike_sites_e": {"O1": -0.99, "O2": -0.68, "O3": -0.73, "O4": -0.73}, "mean_basin_volumes_Å3": {"Tc": 10.2, "O": 15.8}}, "structure": {"cell": {"a": 5.401, "b": 13.681, "c": 7.081}, "sites": [["Tc", "8c", 0.2028, 0.1083, 0.018], ["O", "4a", 0, 0, 0], ["O", "8c", 0.0644, 0.2112, 0.9452], ["O", "8c", 0.0502, 0.5864, 0.8786], ["O", "8c", 0.1946, 0.6225, 0.2409]], "relaxed_in": "r²SCAN+rVV10", "starting_structure": "a measured one from the Crystallography Open Database"}, "ground_state": {"method": "r²SCAN+rVV10", "program": "our DFT code", "energy_above_hull_meV_per_atom": 0, "magnetic_order": "none"}, "notes_on_the_results": {"notes": ["The remaining notes are on the crystal's structure and ground state.", "Its volume ends 9% smaller than in the measured structure from which it began. The calculation leaves out thermal and zero-point expansion."]}, "run_times": {"this_property": ["Our DFT code, r²SCAN+rVV10 single point with Bader charges (36 atoms, 80 k-points): 39 s on 16 vCPUs (Intel Xeon)."]}}